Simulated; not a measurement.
{"material": "amorphous SiO₂/largely crystalline HfO₂ with an oxide layer of 75% Mg and 25% W", "family": "dipole layers between amorphous silica and largely crystalline hafnia", "design": {"dopant": "Mg", "codopant": "W", "share": 25}, "added_cations_1e14_per_cm2": {"Mg": 5.44, "W": 1.81}, "method": "Learned potentials made this structure. NEP89 quenched the two films, and PET-MAD relaxed them, and then, with every mass set to 25 u, melted the middle of the stack at 5000 K, held it at 3200 K for 4.5 ps, cooled it to 1400 K in 9 ps and then to 100 K, and relaxed it. r²SCAN at 500 eV (PAW, Γ point, dipole correction) then relaxed it for up to 12 steps, towards 0.12 eV/Å. Atoms tagged 0 stayed where the potentials put them, and those tagged 2 moved as one body. The undoped stacks' and crystalline oxides' values were calculated beforehand in the DFT code, with the same PAW files. A threshold shift is the vacuum step of a blank, which is the same stack with a layer of HfO₂, less this stack's.", "check_against_measurements": "This method missed its check: for six elements, differences between mean shifts were 0.32 V off, where 0.25 was allowed and predicting no change gives 0.44. That supports a large change's direction, and not its size. The other quantities are unchecked. No measured shift was compared for W.", "limits": "There is no silicon channel, gate metal or fixed charge, and the layer was put at the interface by hand. The potentials have no explicit long-range electrostatics. PET-MAD's energies favour large dipoles more than r²SCAN's do, so it probably exaggerates differences between layers. The slab's free faces can set its gap. The melt's height is fixed by an assumed volume for each oxide, which the added thickness mostly repeats.", "note": "This is one small glass. Its step scatters from glass to glass by 0.6 to 1.2 V, depending on the layer, so only the mean of many is a prediction. A state's shares are as the DFT code divides it among the atoms, and another division would give other shares.", "zero_of_the_shifts": "The blank only adds HfO₂ to HfO₂, which should shift nothing, yet its vacuum step lies 0.26 ± 0.05 V from that of the stack with no layer, for an unknown cause. So the zero of these shifts is unsure by about that much, and those from the blank were mostly more negative than the measured ones. This layer's mean shift is negative from the blank and positive from the stack with no layer, so the calculation doesn't show which way it moves a threshold.", "threshold_shift_of_all_cells_V": {"mean": -0.252, "standard_error": 0.067, "cells": 127, "mean_from_the_stack_with_no_layer": 0.016}, "r2SCAN": {"vacuum_step_hafnia_less_silica_eV": -1.439, "slab_gap_eV": 3.308, "highest_filled_state_shares": {"O": 0.94, "Si": 0.05, "Hf": 0.0, "Mg": 0.01, "W": 0.0}, "lowest_empty_state_shares": {"O": 0.39, "Si": 0.0, "Hf": 0.59, "Mg": 0.01, "W": 0.01}, "threshold_shift_V": -0.251, "largest_force_left_eV_per_angstrom": 0.114, "dopants": {"Mg": {"effective_coordination_number": 4.14, "oxygen_bond_angstrom": 2.01, "share_of_its_oxygens_on_Si": 0.39, "share_of_its_oxygens_on_Hf": 0.61}, "W": {"effective_coordination_number": 4.11, "oxygen_bond_angstrom": 1.812, "share_of_its_oxygens_on_Si": 0.1, "share_of_its_oxygens_on_Hf": 0.5}}, "Si_O_Si_bridges": 42, "oxygens_on_one_Si": 11, "O_O_bonds": 0}, "structure_from_the_learned_potentials": {"cell_angstrom": [10.5, 10.5, 29.0], "elements": "O O O O O O O O O Si O O Si Si O Si Si Si O O O O O O O Si O O O O O Si O O O O O O O O O O Si Si Si O Si O O O Si O O O Si Si O O Si Si Si O Si O Si Si O O Si O Si Si O Hf O O O O O O O Hf Hf O O O Hf Hf O Hf O O O Hf Hf O Hf O O O Hf O O O O O O Hf O O O O Hf O O Hf O Hf Hf O O O O Hf O Hf O O O O O Hf O Hf Hf O Hf Hf O Hf O Hf O O O O Mg O O O O Mg O Mg W O O Mg Mg Mg W O O O", "tags": "10010001001010111010110111011000110111100011001000000010111011111011000022212112122111212112221111111212121121222111112212211211122222122122212211111111111111111111", "positions_angstrom": [[3.703, 3.357, 12.615], [7.977, 2.748, 6.985], [0.426, 9.484, 7.568], [0.402, 9.821, 12.39], [2.584, 2.646, 5.858], [4.185, 0.449, 6.319], [9.515, 9.741, 5.381], [1.626, 5.659, 10.01], [2.039, 4.202, 7.884], [7.746, 1.691, 8.181], [5.297, 10.38, 13.013], [6.371, 1.012, 7.724], [2.767, 1.123, 9.529], [0.568, 9.525, 5.941], [9.382, 7.73, 16.02], [5.317, 5.102, 9.688], [1.256, 5.455, 11.629], [9.56, 9.828, 8.355], [6.676, 10.464, 10.298], [1.297, 8.131, 5.444], [8.325, 6.257, 10.221], [4.34, 0.806, 9.617], [8.597, 4.931, 5.744], [8.824, 8.304, 11.914], [7.615, 2.248, 9.709], [2.39, 2.778, 11.954], [0.085, 3.268, 6.356], [7.644, 6.215, 12.731], [5.083, 5.415, 16.399], [8.351, 9.051, 7.6], [9.152, 0.88, 8.185], [5.559, 10.349, 6.977], [3.263, 6.832, 15.078], [2.335, 6.14, 12.517], [2.138, 6.81, 7.62], [1.994, 10.428, 10.333], [9.829, 9.422, 9.878], [6.738, 2.114, 12.212], [1.152, 3.834, 11.995], [9.245, 4.48, 8.328], [2.243, 1.184, 8.01], [7.773, 6.522, 7.695], [8.8, 6.691, 11.717], [4.615, 9.087, 12.444], [9.147, 3.828, 6.819], [1.614, 5.299, 5.561], [7.454, 3.054, 15.949], [8.038, 7.598, 5.358], [1.598, 0.23, 5.608], [6.657, 4.666, 8.955], [1.607, 3.85, 6.366], [4.051, 5.562, 8.878], [10.165, 6.702, 6.724], [6.602, 9.758, 5.837], [7.387, 1.264, 11.007], [1.216, 6.734, 6.284], [1.982, 1.287, 12.623], [5.241, 7.669, 12.956], [5.242, 9.958, 9.732], [2.69, 1.112, 6.441], [6.296, 6.607, 13.593], [5.534, 5.216, 13.816], [9.531, 9.668, 11.448], [4.688, 8.893, 10.787], [1.928, 10.29, 11.939], [8.066, 5.465, 8.875], [5.338, 5.05, 11.2], [8.758, 0.58, 11.593], [8.619, 6.443, 6.322], [5.19, 9.317, 8.209], [2.451, 5.576, 8.632], [8.099, 9.102, 5.988], [5.519, 3.864, 21.824], [4.049, 7.365, 23.212], [2.753, 2.118, 23.587], [0.62, 1.86, 15.355], [5.196, 9.114, 23.637], [3.985, 5.815, 19.608], [2.751, 3.676, 17.676], [8.048, 3.866, 21.634], [6.705, 1.858, 20.009], [6.635, 5.614, 22.115], [1.385, 2.117, 22.112], [1.574, 2.31, 20.0], [6.854, 5.664, 19.959], [7.826, 9.89, 13.971], [1.386, 9.116, 22.11], [4.48, 3.657, 16.447], [10.447, 2.114, 23.638], [2.42, 0.41, 19.408], [9.08, 4.912, 18.689], [2.754, 9.119, 23.584], [2.752, 5.62, 23.586], [4.049, 0.364, 23.214], [0.153, 3.747, 19.424], [1.501, 9.108, 20.038], [3.428, 3.756, 19.579], [4.248, 7.583, 17.724], [1.517, 9.022, 15.583], [9.685, 7.682, 18.594], [2.979, 7.719, 19.426], [2.799, 7.366, 21.627], [9.709, 10.103, 15.726], [5.194, 5.614, 23.637], [9.395, 0.016, 18.225], [8.003, 5.617, 23.591], [7.852, 4.616, 15.915], [9.054, 5.9, 16.861], [0.269, 3.867, 21.825], [6.997, 9.225, 19.923], [0.27, 7.367, 21.824], [10.447, 9.116, 23.637], [9.3, 7.366, 23.217], [7.258, 6.898, 17.752], [7.805, 2.58, 17.506], [5.468, 6.048, 18.195], [10.243, 6.035, 11.906], [9.576, 1.399, 16.749], [4.048, 3.864, 23.215], [8.049, 0.366, 21.633], [1.461, 5.214, 19.955], [8.005, 2.118, 23.592], [8.05, 7.365, 21.633], [1.322, 3.58, 16.078], [4.224, 9.396, 15.691], [6.636, 2.116, 22.117], [4.004, 1.759, 19.376], [0.219, 5.181, 16.098], [3.954, 9.511, 19.445], [2.799, 0.366, 21.628], [5.521, 0.366, 21.825], [9.302, 0.365, 23.216], [0.27, 0.366, 21.821], [1.384, 5.618, 22.111], [0.196, 9.054, 17.382], [5.196, 2.115, 23.642], [6.637, 9.116, 22.114], [7.492, 3.611, 19.362], [5.523, 7.365, 21.824], [9.299, 3.865, 23.219], [8.004, 9.118, 23.59], [7.994, 7.526, 19.509], [2.796, 3.866, 21.631], [10.446, 5.616, 23.64], [5.414, 3.906, 18.479], [0.185, 2.884, 17.637], [0.77, 0.062, 14.53], [8.342, 1.98, 15.146], [3.046, 3.863, 15.115], [6.93, 7.421, 14.902], [7.089, 9.72, 16.637], [3.526, 5.314, 13.72], [1.464, 0.156, 17.73], [5.418, 0.328, 19.677], [3.102, 8.18, 16.15], [2.553, 2.494, 10.334], [2.956, 9.276, 12.631], [8.434, 0.651, 19.759], [5.591, 3.696, 12.53], [6.611, 0.964, 13.889], [7.966, 8.901, 15.41], [1.831, 7.791, 17.75], [5.938, 2.642, 15.465], [9.172, 2.509, 19.847]]}, "structure_after_r2SCAN": {"cell_angstrom": [10.5, 10.5, 29.0], "elements": "O O O O O O O O O Si O O Si Si O Si Si Si O O O O O O O Si O O O O O Si O O O O O O O O O O Si Si Si O Si O O O Si O O O Si Si O O Si Si Si O Si O Si Si O O Si O Si Si O Hf O O O O O O O Hf Hf O O O Hf Hf O Hf O O O Hf Hf O Hf O O O Hf O O O O O O Hf O O O O Hf O O Hf O Hf Hf O O O O Hf O Hf O O O O O Hf O Hf Hf O Hf Hf O Hf O Hf O O O O Mg O O O O Mg O Mg W O O Mg Mg Mg W O O O", "tags": "10010001001010111010110111011000110111100011001000000010111011111011000022212112122111212112221111111212121121222111112212211211122222122122212211111111111111111111", "positions_angstrom": [[3.515, 3.236, 12.716], [7.977, 2.748, 6.985], [0.426, 9.484, 7.568], [0.309, 9.693, 12.408], [2.584, 2.646, 5.858], [4.185, 0.449, 6.319], [9.515, 9.741, 5.381], [1.614, 5.652, 10.015], [2.039, 4.202, 7.884], [7.746, 1.691, 8.181], [5.149, 10.168, 13.059], [6.371, 1.012, 7.724], [2.718, 1.066, 9.544], [0.568, 9.525, 5.941], [8.92, 7.224, 16.186], [5.278, 4.967, 9.666], [1.181, 5.384, 11.619], [9.56, 9.828, 8.355], [6.633, 10.37, 10.304], [1.297, 8.131, 5.444], [8.272, 6.238, 10.23], [4.29, 0.739, 9.661], [8.597, 4.931, 5.744], [8.738, 8.22, 11.907], [7.584, 2.178, 9.737], [2.253, 2.699, 11.932], [0.085, 3.268, 6.356], [7.511, 6.129, 12.723], [4.65, 4.756, 16.476], [8.351, 9.051, 7.6], [9.152, 0.88, 8.185], [5.559, 10.349, 6.977], [3.166, 6.54, 15.154], [2.245, 5.975, 12.592], [2.138, 6.81, 7.62], [1.907, 10.376, 10.321], [9.779, 9.383, 9.877], [6.628, 1.921, 12.249], [1.015, 3.753, 11.903], [9.245, 4.48, 8.328], [2.243, 1.184, 8.01], [7.773, 6.522, 7.695], [8.706, 6.609, 11.746], [4.472, 8.914, 12.408], [9.147, 3.828, 6.819], [1.614, 5.299, 5.561], [7.103, 2.532, 16.067], [8.038, 7.598, 5.358], [1.598, 0.23, 5.608], [6.657, 4.666, 8.955], [1.607, 3.85, 6.366], [4.051, 5.562, 8.878], [10.165, 6.702, 6.724], [6.602, 9.758, 5.837], [7.33, 1.171, 11.016], [1.216, 6.734, 6.284], [1.851, 1.218, 12.562], [5.072, 7.469, 12.872], [5.191, 9.891, 9.745], [2.69, 1.112, 6.441], [6.087, 6.387, 13.532], [5.362, 4.993, 13.774], [9.451, 9.574, 11.446], [4.608, 8.797, 10.751], [1.817, 10.22, 11.934], [8.066, 5.465, 8.875], [5.212, 4.657, 11.138], [8.687, 0.482, 11.635], [8.619, 6.443, 6.322], [5.19, 9.317, 8.209], [2.451, 5.576, 8.632], [8.099, 9.102, 5.988], [4.994, 3.168, 21.941], [3.525, 6.668, 23.329], [2.229, 1.421, 23.704], [0.299, 1.272, 15.502], [4.671, 8.418, 23.754], [3.484, 5.125, 19.691], [2.328, 2.993, 17.753], [7.524, 3.169, 21.751], [6.195, 1.175, 20.119], [6.111, 4.918, 22.232], [0.86, 1.421, 22.229], [1.053, 1.635, 20.114], [6.327, 4.987, 20.076], [7.61, 9.493, 14.01], [0.862, 8.42, 22.226], [4.057, 2.995, 16.498], [9.923, 1.418, 23.755], [1.906, -0.249, 19.541], [8.572, 4.294, 18.868], [2.23, 8.423, 23.701], [2.228, 4.924, 23.702], [3.525, -0.332, 23.331], [-0.375, 3.108, 19.56], [0.976, 8.432, 20.145], [2.934, 3.073, 19.677], [3.808, 6.948, 17.886], [1.109, 8.396, 15.714], [9.216, 6.969, 18.703], [2.488, 7.037, 19.56], [2.275, 6.67, 21.744], [9.383, 9.559, 15.843], [4.67, 4.917, 23.754], [8.919, -0.643, 18.346], [7.479, 4.921, 23.708], [7.491, 4.088, 16.08], [8.66, 5.38, 17.048], [-0.256, 3.17, 21.942], [6.486, 8.517, 20.047], [-0.254, 6.67, 21.941], [9.923, 8.42, 23.754], [8.776, 6.669, 23.334], [6.764, 6.272, 17.885], [7.365, 1.983, 17.61], [4.994, 5.38, 18.287], [10.162, 5.968, 11.914], [9.219, 0.805, 16.919], [3.524, 3.167, 23.332], [7.525, -0.33, 21.75], [0.952, 4.557, 20.082], [7.481, 1.422, 23.709], [7.526, 6.668, 21.75], [0.92, 3.039, 16.189], [3.718, 9.117, 16.162], [6.112, 1.42, 22.234], [3.498, 1.082, 19.521], [-0.169, 4.662, 16.314], [3.435, 8.837, 19.595], [2.274, -0.33, 21.745], [4.997, -0.33, 21.942], [8.777, -0.332, 23.333], [-0.254, -0.33, 21.938], [0.86, 4.921, 22.228], [-0.263, 8.413, 17.515], [4.671, 1.419, 23.759], [6.113, 8.419, 22.231], [6.979, 2.936, 19.46], [4.999, 6.669, 21.941], [8.775, 3.169, 23.336], [7.48, 8.422, 23.707], [7.511, 6.828, 19.637], [2.272, 3.17, 21.747], [9.922, 4.92, 23.756], [4.942, 3.226, 18.555], [-0.257, 2.344, 17.744], [0.45, -0.531, 14.676], [8.047, 1.491, 15.273], [2.626, 3.409, 15.208], [6.57, 7.086, 14.95], [6.716, 9.378, 16.641], [3.326, 5.004, 13.831], [0.94, -0.419, 17.852], [4.91, -0.358, 19.782], [2.739, 7.714, 16.358], [2.522, 2.448, 10.328], [2.822, 9.153, 12.584], [7.921, -0.025, 19.87], [5.417, 3.438, 12.575], [6.53, 0.678, 13.891], [7.632, 8.521, 15.468], [1.4, 7.19, 17.855], [5.616, 2.165, 15.476], [8.668, 1.824, 19.933]]}, "run_times": ["melt and quench of 2 cells with the learned potential PET-MAD, 64 runs (164 atoms): 1,999 to 5,488 s each on 4 vCPUs (AMD EPYC, Intel Xeon).", "r²SCAN relaxation, 128 runs (164 atoms): 104 to 896 s each on 16 vCPUs (AMD EPYC, Intel Xeon).", "HSE06 single point, 4 runs (164 atoms): 408 to 715 s each on 16 vCPUs (AMD EPYC, Intel Xeon)."]}